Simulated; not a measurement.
{"formula": "Ca2LaFe2GaO8", "space_group": "Pm", "property": "magnetic ground state among collinear orders", "method": {"name": "r²SCAN+U (U = 2.5 eV on Fe)", "program": "dft", "known_error": "On oxides and halides with a U in our tests, it told rightly whether a magnet has a net moment or is an antiferromagnet in 158 of 184, missed measured ordered moments by 0.3 μB on average, and gave an order to 10 of 11 that really have none. Its competing phases and elements may have used any of our builds. Put on one zero, their energies agreed within 0.13 meV per atom in nine of ten, but about one magnetic run in fifty ended in another state."}, "notes": ["The moments are spins alone, and a site's is that within a sphere whose radius is about 0.4 of its atom's shortest bond.", "A label such as Fe1 counts that element's sites, in the structure's order.", "In our tests on oxides, the gap in r²SCAN with a U missed measured ones by 0.5 eV on average, and was about as often too wide as too narrow."], "caution": "Some of these results are doubtful; see the notes after them.", "structure": {"cell": {"a": 5.479, "b": 11.224, "c": 5.566, "beta": 90.05}, "sites": [["Ca", "2c", 0, 0.3144, 0], ["Ca", "2c", 0.5004, 0.3147, 0.455], ["La", "1a", 0.0538, 0, 0.9831], ["La", "1a", 0.5524, 0, 0.4699], ["Fe", "1b", 0.4763, 0.5, 0.9132], ["Fe", "1b", 0.9761, 0.5, 0.5423], ["Fe", "2c", 0.03, 0.177, 0.4871], ["Ga", "2c", 0.5304, 0.1757, 0.9699], ["O", "1a", 0.0254, 0, 0.5451], ["O", "1a", 0.5231, 0, 0.9033], ["O", "1b", 0.1323, 0.5, 0.8503], ["O", "1b", 0.6317, 0.5, 0.6048], ["O", "2c", 0.063, 0.3574, 0.4005], ["O", "2c", 0.2563, 0.2006, 0.7576], ["O", "2c", 0.3053, 0.1497, 0.2449], ["O", "2c", 0.5632, 0.3563, 0.0548], ["O", "2c", 0.7522, 0.2001, 0.7021], ["O", "2c", 0.801, 0.1494, 0.2027]], "relaxed_in": "r²SCAN+U (U = 2.5 eV on Fe)", "starting_structure": "a calculated one from the Materials Project"}, "values": {"magnetic_order": "antiferromagnetic", "kind_of_order_is_decided_in_this_method": true, "net_moment_μB_per_formula_unit": 0.0, "site_moments_μB": {"Fe1": [3.71, -3.71], "Fe2": [3.68, -3.68], "Fe3": [3.92, -3.92], "O5": [0.1, -0.1], "O6": [0.11, -0.11], "O7": [0.07, -0.07], "O8": [0.18, -0.18], "O9": [0.12, -0.12], "O10": [0.08, -0.08]}, "list_of_orders": [{"order": "the ground state's order (spins opposed in all of the Fe1–Fe2 pairs at 3.43 Å, all of the Fe2–Fe3 pairs at 3.66 Å, all of the Fe3–Fe3 pairs at 3.98 Å, none of the Fe1–Fe2 pairs at 4.45 Å and none of the Fe1–Fe3 pairs at 4.98 Å)", "energy_meV_per_magnetic_atom": -121}, {"order": "spins opposed in all of the Fe1–Fe2 pairs at 3.43 Å, all of the Fe2–Fe3 pairs at 3.66 Å, all of the Fe3–Fe3 pairs at 3.98 Å, all of the Fe1–Fe2 pairs at 4.45 Å and none of the Fe1–Fe3 pairs at 4.98 Å", "energy_meV_per_magnetic_atom": -117}, {"order": "spins opposed in half of the Fe1–Fe2 pairs at 3.43 Å, all of the Fe2–Fe3 pairs at 3.66 Å, all of the Fe3–Fe3 pairs at 3.98 Å, half of the Fe1–Fe2 pairs at 4.45 Å and none of the Fe1–Fe3 pairs at 4.98 Å", "energy_meV_per_magnetic_atom": -101}, {"order": "parallel spins", "energy_meV_per_magnetic_atom": 0}]}, "ground_state": {"method": "r²SCAN+U", "program": "dft", "energy_above_hull_meV_per_atom": 23}, "notes_on_the_results": {"notes": ["By their coarse meshes of k-points, the list's energies can be several meV off.", "Spins are opposed in all of the Fe1–Fe2 pairs at 3.43 Å and in all of the Fe2–Fe3 pairs at 3.65 Å. The spins form alternating (011) layers, 1.5 to 1.9 Å apart. The pairs that O bridges at over 140° are Fe–O–Fe at 3.97 Å (161°), all opposed.", "This is the lowest state found from 35 collinear starts. The list's distances and energies, per Fe, are from rougher runs with fewer k-points, on the structure relaxed from parallel spins. With the two compared states relaxed and with the full k-points, this state lies 126 meV per Fe below parallel spins. The list leaves out further states, from −101 up."]}}